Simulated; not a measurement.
{"formula": "KYCdSe3", "space_group": "Cmcm", "property": "electric field gradients and quadrupole couplings", "method": {"name": "r²SCAN+rVV10", "program": "dft", "known_error": "In our tests on 74 crystals, 83 quadrupole couplings of various elements lay typically 10% from the measured ones, and within 25% four times in five, though small ones can be far off."}, "notes": ["The gradients are for atoms at rest. Vzz is the tensor's principal value of largest size. A coupling is the size of eQVzz/h, for the isotope's tabulated quadrupole moment Q (Stone, IAEA, INDC(NDS)-0833, 2021). A site's number counts its element's sites in the structure's order.", "The remaining notes are on the crystal's structure and ground state.", "The gap in r²SCAN+rVV10 is typically 20 to 30% too narrow, by our tests."], "caution": "Some of these results are doubtful; see the notes after them.", "structure": {"cell": {"a": 4.215, "b": 14.544, "c": 11.045}, "sites": [["K", "4c", 0, 0.2526, 0.25], ["Y", "4a", 0, 0, 0], ["Cd", "4c", 0, 0.5391, 0.25], ["Se", "4c", 0, 0.9275, 0.25], ["Se", "8f", 0, 0.369, 0.5496]], "relaxed_in": "r²SCAN+rVV10", "starting_structure": "a calculated one from the Alexandria database"}, "values": {"sites": {"K": {"Vzz_1e21_V_per_m2": -0.144, "asymmetry": 0.89, "Vzz_axis": "along c", "isotope": "39K", "quadrupole_coupling_size_MHz": 0.21, "highest_NQR_line_MHz": 0.118}, "Y": {"Vzz_1e21_V_per_m2": 4.99, "asymmetry": 0.25}, "Cd": {"Vzz_1e21_V_per_m2": -6.66, "asymmetry": 0.29}, "Se1": {"Vzz_1e21_V_per_m2": -8.03, "asymmetry": 0.73}, "Se2": {"Vzz_1e21_V_per_m2": 16.7, "asymmetry": 0.11}}}, "ground_state": {"method": "r²SCAN+rVV10", "program": "dft", "energy_above_hull_meV_per_atom": 51, "magnetic_order": "none"}, "notes_on_the_results": {"notes": ["Where the asymmetry is near 1, Vzz's sign and axis say little."]}, "run_times": {"this_property": ["r²SCAN+rVV10 single point with electric field gradients (12 atoms, 108 k-points): 26 s on 4 vCPUs (Intel Xeon)."]}}